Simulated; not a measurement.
{"formula": "InF3", "space_group": "R-3c", "property": "point defect", "of": {"defect": "interstitial In"}, "method": {"name": "HSE06 supercell at one k-point, with the atoms held where r²SCAN left them after a search in PBEsol, and corrected for its size", "program": "VASP 6.6.1, with our DFT code for the band gap and the permittivities, and pydefect 0.10.1 for the correction"}, "notes": ["Charges from +3 to +1 were calculated, in a supercell of 64 atoms whose images lie 10.6 Å apart. There, at one mean-value k-point, away from Γ, VASP relaxed eight defect structures with PBEsol, and then, with r²SCAN, the best at each charge that the defect held. A relaxation stops, often at its first step in the second functional, once it is predicted to gain under 4 meV more in the first or 8 meV in the second, and that gain is counted. One that runs out of steps may have up to 50 meV left. The size correction (after Kumagai and Oba) uses a static permittivity of 5.8 to 6.5 by axis.", "Each charge's spin was chosen at a k-point that splits degenerate levels, and in PBEsol unless another came close there, so a higher one may be the true one. Only the nearest neighbours are listed, so longer bonds may be left out.", "The remaining notes are on the crystal's structure and ground state.", "The gap of a halide in r²SCAN is typically 25 to 35% too narrow, by our tests."], "caution": "Some of these results are doubtful; see the notes after them.", "values": {"host_band_gap_eV": 6.45, "stable_charges": [3, 2, 1, 0], "further_charges_may_be_stable": true, "transition_levels": [{"charges": "+3/+2", "above_valence_band_eV": 4.13, "below_conduction_band_eV": 2.33}, {"charges": "+2/+1", "above_valence_band_eV": 4.39, "below_conduction_band_eV": 2.06}, {"charges": "+1/0", "above_valence_band_eV": null, "below_conduction_band_eV": null}]}, "structure": {"cell": {"a": 5.294, "c": 14.604}, "sites": [["In", "6b", 0, 0, 0], ["F", "18e", 0.3667, 0, 0.25]], "relaxed_in": "r²SCAN", "starting_structure": "a measured one from the Crystallography Open Database"}, "ground_state": {"method": "r²SCAN", "program": "our DFT code", "energy_above_hull_meV_per_atom": 0, "magnetic_order": "none"}, "notes_on_the_results": {"notes": ["VASP then ran HSE06 on three of the defect's structures and on the perfect cell, with the atoms held. Those are the states that were stable in r²SCAN or might become so, and the hybrid hasn't tested any other charge. The valence-band top is the perfect cell's highest level, moved by r²SCAN's step from its k-point to the true top, and the gap of 6.5 eV is HSE06's by our DFT code.", "As the Fermi level rises through the gap, the defect's charge goes from +3 to +2, then +1, then 0. (+3/+2) lies 4.13 eV above the valence-band top and 2.33 eV below the conduction-band bottom. (+2/+1) lies 4.39 eV above the valence-band top and 2.06 eV below the conduction-band bottom. (+1/0) isn't settled: at a charge of 0, its electron might trap itself in so polar a crystal, and no distortion that would trap it was calculated. It isn't known whether the defect can turn negative.", "Counting from the valence-band top, the study from r²SCAN's energies, in the same gap, has (+3/+2) at 4.15 eV; (+2/+1) at 4.44 eV; (+1/0) not settled.", "At a charge of +3, it has 9 F at 2.14 to 2.37 Å. At a charge of +2, with one unpaired electron and 60% of the atoms' spin on one In, it has 9 F at 2.22 to 2.60 Å. At a charge of +1, it has 9 F at 2.38 to 2.83 Å.", "HSE06 often makes so wide a gap too narrow, by a few tenths of an eV or, in the widest, by over 2 eV, so levels may lie further from one edge or both than is given, and one just inside the true gap may be missed."], "on_the_method": {"known_error": "This sort of defect wasn't checked systematically, but donors' levels deeper than 0.1 eV were 0.3 eV from measured ones on average, and anion vacancies' 0.5 eV."}}, "run_times": {"this_property": ["Our DFT code, r²SCAN single point (8 atoms, 108 k-points): 9 s on 4 vCPUs (Intel Xeon Platinum 8375C).", "Our DFT code, HSE06 single point with band energies (8 atoms, 50 k-points, bands at 2 k-points): 12 s on 16 vCPUs (AMD EPYC).", "Our DFT code, r²SCAN single point with band energies (8 atoms, 196 k-points, bands at 4 k-points): 7 s on 4 vCPUs (AMD EPYC).", "Our DFT code, r²SCAN DFPT Γ-point phonons, permittivity and Born charges with their ground state (8 atoms, 108 k-points, further k-points of its own for the field's response): 16 s on 16 vCPUs (AMD EPYC).", "pydefect, finite-size charge corrections, 14 runs: 3 s each on 4 vCPUs, summing to 42 s.", "Its runs, timed or not, include those on the perfect crystal, and the semilocal search for the defect's structures."]}}